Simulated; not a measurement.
{"material": "P6₃/mmc Zn(0001) on R-3m Bi(0001)", "family": "joints between two conductors", "design": {"substrate": "Bi", "film": "Zn", "fit": 1}, "method": "One abrupt interface between two stoichiometric slabs in vacuum, at 0 K, with the film strained to the substrate. Indices are on the axes of each space group's standard setting. Each crystal was relaxed beforehand in r²SCAN+rVV10 in VASP. The learned potential PET-MAD ranked its faces and endings, and with D3 chose the arrangement, and but for magnetic metals and some other magnets set the film's thinning and inner displacements and each slab's far face, which DFT holds as they are. r²SCAN+rVV10 in our DFT code (PAW, 480 eV, dipole correction) relaxed up to 6 Å on each side of the interface, and the same atoms of each slab alone, for up to three pairs of endings. The values are those of the pair with the highest work of separation less the cost of its two cuts, which is the potential's less what the bare slabs gain in DFT.", "check_against_measurements": {"summary": "The works were compared with published values for 30 pairs. The 6 pairs of solid elements, whose values rest on estimated surface energies, were 0.27 J/m² off (root mean square), but the 24 of a metal on a carbide, nitride or boride, mostly measured as liquid drops and then raised by 28% (the median by which the solid metals' calculated surface energies exceed their liquids' measured surface tensions), were 1.3 J/m² too high on average, and their differences hardly beat predicting none (1.15 against 1.26 J/m²). The work functions of 41 faces, nearly all of elements, were 0.31 eV off, and 0.11 eV too low on average. Works between other compounds, and the distance, are unchecked. About a fifth of the library was added after this comparison: most of its magnets, ordered alloys and semimetals, every crystal of over 24 atoms, and those with Pr, Nd or a noble gas.", "properties": {"work of separation": {"bar": "missed, with an error in a change of 1.18 J/m², against a bar of 0.45 and 1.44 for predicting no change", "least_change_taken_as_resolved": "1.45 J/m²"}, "contact potential": {"bar": "missed, with an error in a change of 0.41 eV, against a bar of 0.30 and 0.82 for predicting no change", "least_change_taken_as_resolved": "0.45 eV"}}}, "warnings": ["Nothing tests how far the two crystals would react in time, or whether this interface could be grown. Other faces, endings or oxygen contents can give very different values."], "caution": "Some of these results are doubtful; see the notes after them.", "substrate": {"formula": "Bi", "space_group": "R-3m", "lattice_lengths_A": [4.524, 4.524, 12.052], "face": "(0001)", "cells_in_the_ending": 1, "outer_planes_before_relaxing": "Bi, Bi at 1.6 Å", "bare_work_function_eV": 4.11}, "film": {"formula": "Zn", "space_group": "P6_3/mmc", "lattice_lengths_A": [2.628, 2.628, 4.727], "face": "(0001)", "cells_in_the_ending": 1, "outer_planes_before_relaxing": "Zn, Zn at 2.4 Å", "note": "The lattice lengths are the unstrained crystal's, and the bare levels the strained film's.", "bare_work_function_eV": 4.19}, "fit": "3 cells of Zn(0001) on 1 of Bi(0001), with [01-10] along [1-210], in 17.7 Å² and 21 atoms; the film is strained by −0.6% and −0.6% in the plane and +1.7% along its normal", "values": {"work_of_separation_J_per_m2": 0.59, "shortest_distance_across_A": 2.91, "contact_potential_eV": 0.08}, "standard_errors": {}, "definitions": {"work_of_separation_J_per_m2": "The energy to part the interface into two relaxed slabs, with the film still strained.", "shortest_distance_across_A": "The shortest distance between an atom of the substrate and one of the film.", "contact_potential_eV": "The film's work function less the substrate's, on the bare faces that join."}, "search": ["the learned potential PET-MAD, with D3's dispersion, relaxed 32 placings, and has a work of separation of 0.73 J/m² for this one", "Bi ends, before relaxing and in one cell of its face, in Bi, Bi at 1.6 Å", "Zn ends, before relaxing and in one cell of its face, in Zn, Zn at 2.4 Å"], "other_endings": [], "bonding": "shortest distance across 2.91 Å (Zn–Bi, the film's atom first); contacts within 1.17 times their covalent radii and 0.7 Å of both atoms' shortest: Zn–Bi 5.6 per nm² at 2.91 Å", "structure": {"cell_A": [[4.524, 0.0, 0.0], [-2.262, 3.918, 0.0], [0.0, 0.0, 35.84]], "symbols": "Bi Bi Bi Bi Bi Bi Zn Zn Zn Zn Zn Zn Zn Zn Zn Zn Zn Zn Zn Zn Zn", "substrate_atoms": 6, "positions_from_the_learned_potential_A": [[-0.01, 2.62, 6.8], [4.52, 0.01, 8.4], [2.26, 1.3, 10.95], [-0.0, 2.61, 12.55], [0.01, 0.01, 14.95], [2.27, 1.31, 16.53], [0.15, 2.44, 29.04], [0.9, 1.14, 26.64], [0.15, 2.44, 24.32], [0.91, 1.13, 21.97], [0.14, 2.44, 19.62], [-2.11, 3.75, 29.04], [-1.36, 2.44, 26.64], [-2.11, 3.75, 24.32], [-1.36, 2.43, 22.0], [-2.12, 3.75, 19.62], [2.41, 1.14, 29.04], [0.9, 3.75, 26.64], [2.41, 1.14, 24.32], [0.9, 3.75, 21.98], [2.41, 1.13, 19.41]], "relaxed_positions_A": [[-0.01, 2.62, 6.8], [4.52, 0.01, 8.4], [2.26, 1.3, 10.95], [-0.02, 2.62, 12.56], [-0.0, -0.0, 14.94], [2.25, 1.31, 16.56], [0.14, 2.45, 29.07], [0.9, 1.14, 26.66], [0.15, 2.45, 24.35], [0.91, 1.15, 22.01], [0.13, 2.44, 19.61], [-2.12, 3.76, 29.07], [-1.36, 2.45, 26.66], [-2.12, 3.76, 24.35], [-1.36, 2.45, 22.02], [-2.13, 3.74, 19.62], [2.4, 1.14, 29.07], [0.9, 3.75, 26.66], [2.41, 1.14, 24.35], [0.9, 3.77, 22.02], [2.4, 1.13, 19.46]], "largest_force_eV_per_A": 0.018}, "notes_on_the_results": {"warnings": ["Bi has few states at its Fermi level, which its faces, strain or doping can therefore move, and it's calculated without spin–orbit coupling."]}, "run_times": ["structure search with the learned potential PET-MAD and D3 (21 atoms): 47 s on 16 vCPUs (AMD EPYC).", "r²SCAN+rVV10 relaxation of a slab in our DFT code, 3 runs (6 to 21 atoms): 16 to 31 s each on 16 vCPUs (AMD EPYC).", "r²SCAN+rVV10 single point of a slab in our DFT code, 3 runs (6 to 21 atoms): 11 to 87 s each on 16 vCPUs (AMD EPYC, Intel Xeon)."]}